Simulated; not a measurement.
{"material": "amorphous SiO₂/largely crystalline HfO₂ with an oxide layer of Zr, at 3.6×10¹⁴ cations/cm²", "family": "thinner and thicker dipole layers between amorphous silica and largely crystalline hafnia", "design": {"dopant": "Zr", "codopant": null, "share": 50, "cations": 4}, "added_cations_1e14_per_cm2": {"Zr": 3.63}, "method": "Learned potentials made this structure. NEP89 quenched the two films, and PET-MAD relaxed them, and then, with every mass set to 25 u, melted the middle of the stack at 5000 K, held it at 3200 K for 4.5 ps, cooled it to 1400 K in 9 ps and then to 100 K, and relaxed it. r²SCAN at 500 eV (PAW, Γ point, dipole correction) then relaxed it for up to 12 steps, towards 0.12 eV/Å. Atoms tagged 0 stayed where the potentials put them, and those tagged 2 moved as one body. The undoped stacks' and crystalline oxides' values were calculated beforehand in the DFT code, with the same PAW files. A threshold shift is the vacuum step of a blank, which is the same stack with a layer of HfO₂, less this stack's. The blank's layer has as many cations as this one. What HSE06 adds to the blank is taken from a blank with eight. No cell was tested for whether bonds still join the silica to the hafnia.", "check_against_measurements": "At this dose the method failed its check. With La, Al and Y, mean shifts from the blank were 0.165 V off, where predicting no shift gives 0.166, though the three came out in the measured order. From the stack with no layer, which wasn't the check's zero, they were 0.05 V off. The measured values were interpolated or scaled from other doses, and the other elements and quantities are unchecked at this one. No measured shift was compared for Zr.", "limits": "There is no silicon channel, gate metal or fixed charge, and the layer was put at the interface by hand. The potentials have no explicit long-range electrostatics. PET-MAD's energies favour large dipoles more than r²SCAN's do, so it probably exaggerates differences between layers. The slab's free faces can set its gap. The melt's height is fixed by an assumed volume for each oxide, which the added thickness mostly repeats.", "note": "This is one small glass. Its step scatters from glass to glass by 0.6 to 1.2 V, depending on the layer, so only the mean of many is a prediction. A state's shares are as the DFT code divides it among the atoms, and another division would give other shares.", "zero_of_the_shifts": "The blank only adds HfO₂ to HfO₂, which should shift nothing, yet its vacuum step lies 0.21 ± 0.05 V from that of the stack with no layer, for an unknown cause. So the zero of these shifts is unsure by about that much, and those from the blank were mostly more negative than the measured ones. This layer's mean shift is negative from the blank and positive from the stack with no layer, so the calculation doesn't show which way it moves a threshold.", "threshold_shift_of_all_cells_V": {"mean": -0.005, "standard_error": 0.066, "cells": 126, "mean_from_the_stack_with_no_layer": 0.207}, "r2SCAN": {"vacuum_step_hafnia_less_silica_eV": -1.033, "slab_gap_eV": 4.1, "highest_filled_state_shares": {"O": 0.95, "Si": 0.0, "Hf": 0.03, "Zr": 0.02}, "lowest_empty_state_shares": {"O": 0.41, "Si": 0.0, "Hf": 0.58, "Zr": 0.02}, "threshold_shift_V": -0.861, "largest_force_left_eV_per_angstrom": 0.119, "dopants": {"Zr": {"effective_coordination_number": 4.69, "oxygen_bond_angstrom": 2.048, "share_of_its_oxygens_on_Si": 0.2, "share_of_its_oxygens_on_Hf": 0.85}}, "Si_O_Si_bridges": 44, "oxygens_on_one_Si": 8, "O_O_bonds": 0}, "structure_from_the_learned_potentials": {"cell_angstrom": [10.5, 10.5, 28.0], "elements": "O O O Si O Si O Si O O O Si Si O Si O Si O O Si O O O Si Si O O O Si Si O Si O Si O Si O Si O Si O O Si O Si O O O O Si O O O O O O O O O O Si O Si O Si O O O O O Si O O O O O Hf O Hf Hf Hf Hf O O O O Hf O O Hf O O Hf O O Hf O O Hf O O O Hf O O O O Hf O Hf Hf O O O Hf O Hf O Hf O Hf O O Hf O O O O O O O O O O Hf Hf O Hf O Hf O O Hf O Zr O Zr O O O Zr O Zr O O O", "tags": "000101100101110000010110110111000110101010011011010010101100001101010001111121112211212122222212221121112121221222111212111222212112112122122112111111111111", "positions_angstrom": [[5.747, 2.725, 7.712], [1.735, 3.892, 5.743], [0.318, 4.396, 7.89], [6.17, 3.189, 9.191], [6.294, 5.914, 7.572], [4.504, 4.659, 11.308], [1.757, 3.952, 10.024], [0.259, 4.372, 6.262], [9.318, 0.576, 5.482], [7.649, 6.796, 17.498], [5.131, 6.697, 5.476], [0.7, 9.22, 13.483], [0.555, 4.901, 9.453], [1.963, 1.381, 11.031], [8.843, 1.992, 6.142], [10.344, 5.91, 5.859], [7.461, 5.685, 8.674], [9.013, 8.357, 6.121], [1.593, 8.544, 7.846], [5.826, 9.275, 11.514], [6.5, 4.325, 5.521], [5.612, 9.054, 9.901], [0.359, 10.5, 12.522], [5.953, 2.95, 6.123], [1.504, 8.09, 9.403], [6.256, 7.794, 12.1], [3.918, 0.04, 8.708], [9.831, 4.516, 10.534], [9.614, 3.588, 11.904], [4.255, 8.955, 9.045], [9.634, 3.344, 5.652], [9.035, 6.769, 6.323], [1.346, 0.962, 8.514], [2.004, 2.993, 11.333], [6.294, 2.272, 12.826], [6.416, 5.857, 5.942], [0.808, 9.296, 10.236], [2.049, 9.017, 6.363], [6.503, 1.927, 10.132], [10.226, 0.905, 8.545], [6.988, 6.482, 9.967], [4.352, 7.884, 7.815], [3.193, 3.701, 6.471], [0.937, 6.538, 9.523], [6.919, 6.407, 11.574], [0.735, 9.336, 5.506], [3.057, 8.256, 9.969], [5.985, 5.089, 12.043], [9.304, 1.963, 7.711], [7.106, 1.589, 11.597], [8.743, 6.346, 7.896], [9.842, 10.011, 7.818], [8.983, 4.189, 13.354], [4.4, 3.028, 5.558], [8.577, 2.34, 11.688], [3.531, 5.275, 6.952], [4.979, 4.058, 9.869], [3.449, 3.518, 11.93], [7.236, 1.981, 5.807], [2.794, 10.474, 6.47], [9.833, 9.723, 6.218], [7.792, 6.409, 5.368], [0.725, 0.266, 10.986], [6.328, 2.158, 15.853], [3.943, 6.858, 6.578], [9.988, 0.946, 10.136], [7.516, 4.09, 8.991], [0.673, 3.211, 12.325], [2.828, 7.73, 5.765], [3.059, 2.506, 7.593], [2.815, 0.906, 7.823], [4.384, 9.4, 12.217], [2.388, 8.167, 18.99], [0.364, 5.635, 14.481], [7.549, 6.748, 14.749], [8.678, 2.245, 15.089], [0.576, 5.582, 22.202], [1.48, 8.114, 12.55], [7.493, 8.76, 18.244], [0.647, 3.778, 18.316], [2.327, 8.247, 21.097], [7.575, 5.583, 22.202], [5.456, 5.508, 17.862], [4.33, 1.924, 17.378], [7.576, 6.835, 20.618], [2.26, 2.801, 19.005], [9.325, 8.246, 21.1], [3.506, 4.51, 16.08], [7.574, 4.111, 20.814], [5.822, 2.996, 21.104], [0.574, 9.362, 20.814], [9.324, 4.435, 22.629], [7.577, 0.331, 22.208], [7.573, 1.585, 20.626], [8.439, 6.382, 12.047], [0.575, 0.33, 22.208], [5.83, 9.684, 22.629], [2.325, 4.433, 22.631], [2.682, 9.246, 16.363], [1.29, 7.547, 16.583], [7.578, 9.364, 20.81], [5.801, 8.1, 19.042], [6.145, 6.782, 16.122], [8.55, 4.38, 16.513], [5.82, 1.627, 22.58], [3.381, 6.731, 14.089], [2.324, 6.875, 22.569], [8.289, 2.142, 17.235], [5.825, 6.878, 22.572], [4.074, 5.583, 22.2], [3.365, 7.662, 12.38], [4.072, 4.11, 20.812], [9.323, 9.682, 22.632], [9.327, 1.625, 22.58], [10.066, 3.811, 15.336], [6.032, 4.718, 15.273], [3.168, 0.957, 18.608], [2.323, 1.623, 22.582], [0.631, 7.183, 18.464], [5.823, 4.437, 22.626], [5.124, 3.704, 16.817], [10.342, 2.416, 16.925], [3.969, 7.369, 16.612], [2.323, 2.993, 21.106], [0.575, 6.834, 20.616], [4.076, 6.836, 20.616], [2.328, 9.681, 22.627], [6.794, 3.338, 18.184], [9.328, 6.876, 22.574], [2.19, 5.64, 18.504], [9.406, 8.308, 18.911], [0.575, 1.583, 20.624], [1.607, 9.595, 14.737], [4.328, 9.967, 17.885], [9.323, 2.995, 21.105], [3.878, 6.718, 18.548], [4.072, 1.584, 20.624], [5.828, 8.247, 21.097], [7.587, 0.295, 17.676], [4.077, 0.33, 22.207], [4.08, 9.363, 20.813], [9.938, 5.528, 18.575], [7.964, 5.023, 18.462], [0.575, 4.11, 20.814], [7.113, 3.299, 14.287], [9.208, 3.17, 18.962], [5.508, 0.205, 16.457], [9.792, 8.568, 13.919], [3.724, 6.051, 11.259], [1.022, 4.493, 16.508], [2.275, 5.967, 15.579], [6.931, 10.461, 11.753], [9.234, 6.71, 13.818], [4.185, 10.068, 15.265], [6.493, 8.796, 16.42], [1.823, 0.108, 17.515]]}, "structure_after_r2SCAN": {"cell_angstrom": [10.5, 10.5, 28.0], "elements": "O O O Si O Si O Si O O O Si Si O Si O Si O O Si O O O Si Si O O O Si Si O Si O Si O Si O Si O Si O O Si O Si O O O O Si O O O O O O O O O O Si O Si O Si O O O O O Si O O O O O Hf O Hf Hf Hf Hf O O O O Hf O O Hf O O Hf O O Hf O O Hf O O O Hf O O O O Hf O Hf Hf O O O Hf O Hf O Hf O Hf O O Hf O O O O O O O O O O Hf Hf O Hf O Hf O O Hf O Zr O Zr O O O Zr O Zr O O O", "tags": "000101100101110000010110110111000110101010011011010010101100001101010001111121112211212122222212221121112121221222111212111222212112112122122112111111111111", "positions_angstrom": [[5.747, 2.725, 7.712], [1.735, 3.892, 5.743], [0.318, 4.396, 7.89], [6.194, 3.173, 9.19], [6.294, 5.914, 7.572], [4.597, 4.667, 11.317], [1.835, 3.96, 9.992], [0.259, 4.372, 6.262], [9.318, 0.576, 5.482], [8.115, 6.768, 17.382], [5.131, 6.697, 5.476], [0.893, 9.221, 13.469], [0.619, 4.895, 9.433], [2.047, 1.38, 10.968], [8.843, 1.992, 6.142], [10.344, 5.91, 5.859], [7.461, 5.685, 8.674], [9.013, 8.357, 6.121], [1.593, 8.544, 7.846], [5.879, 9.262, 11.487], [6.5, 4.325, 5.521], [5.647, 9.05, 9.872], [0.489, 10.492, 12.508], [5.953, 2.95, 6.123], [1.53, 8.088, 9.404], [6.3, 7.788, 12.09], [3.918, 0.04, 8.708], [9.898, 4.483, 10.491], [9.722, 3.586, 11.866], [4.274, 8.958, 9.043], [9.634, 3.344, 5.652], [9.035, 6.769, 6.323], [1.346, 0.962, 8.514], [2.108, 2.986, 11.288], [6.337, 2.198, 12.823], [6.416, 5.857, 5.942], [0.836, 9.307, 10.211], [2.049, 9.017, 6.363], [6.577, 1.911, 10.112], [10.226, 0.905, 8.545], [7.005, 6.492, 9.958], [4.352, 7.884, 7.815], [3.193, 3.701, 6.471], [0.975, 6.532, 9.516], [7.02, 6.422, 11.574], [0.735, 9.336, 5.506], [3.082, 8.252, 9.964], [6.091, 5.088, 12.022], [9.304, 1.963, 7.711], [7.146, 1.555, 11.584], [8.743, 6.346, 7.896], [9.842, 10.011, 7.818], [9.2, 4.286, 13.276], [4.4, 3.028, 5.558], [8.602, 2.376, 11.77], [3.531, 5.275, 6.952], [5.015, 4.036, 9.874], [3.527, 3.523, 11.914], [7.236, 1.981, 5.807], [2.794, 10.474, 6.47], [9.833, 9.723, 6.218], [7.792, 6.409, 5.368], [0.796, 0.273, 10.964], [6.785, 2.111, 15.788], [3.943, 6.858, 6.578], [10.024, 0.961, 10.149], [7.516, 4.09, 8.991], [0.772, 3.176, 12.274], [2.828, 7.73, 5.765], [3.059, 2.506, 7.593], [2.815, 0.906, 7.823], [4.431, 9.416, 12.166], [2.862, 8.152, 18.894], [0.604, 5.644, 14.5], [7.909, 6.766, 14.61], [9.077, 2.227, 14.918], [1.068, 5.549, 22.08], [1.489, 8.023, 12.489], [7.972, 8.726, 18.119], [1.105, 3.7, 18.129], [2.819, 8.214, 20.975], [8.066, 5.55, 22.08], [5.921, 5.503, 17.774], [4.804, 1.889, 17.301], [8.068, 6.802, 20.496], [2.719, 2.779, 18.869], [9.817, 8.213, 20.978], [4.066, 4.551, 15.959], [8.065, 4.078, 20.692], [6.314, 2.962, 20.982], [1.066, 9.328, 20.692], [9.815, 4.402, 22.507], [8.068, 0.298, 22.086], [8.065, 1.551, 20.504], [8.56, 6.462, 11.97], [1.067, 0.297, 22.086], [6.321, 9.65, 22.507], [2.817, 4.4, 22.509], [3.122, 9.257, 16.165], [1.711, 7.618, 16.478], [8.07, 9.331, 20.688], [6.27, 8.078, 18.916], [6.586, 6.765, 16.033], [9.023, 4.323, 16.468], [6.312, 1.594, 22.458], [3.536, 6.774, 14.055], [2.815, 6.842, 22.447], [8.71, 2.105, 17.125], [6.317, 6.845, 22.449], [4.566, 5.55, 22.078], [3.426, 7.669, 12.356], [4.563, 4.077, 20.689], [9.815, 9.649, 22.51], [9.818, 1.592, 22.458], [10.454, 3.761, 15.193], [6.559, 4.646, 15.195], [3.621, 0.909, 18.488], [2.814, 1.59, 22.46], [1.095, 7.202, 18.348], [6.314, 4.404, 22.504], [5.606, 3.679, 16.745], [10.724, 2.331, 16.805], [4.434, 7.387, 16.486], [2.815, 2.959, 20.984], [1.066, 6.801, 20.494], [4.567, 6.802, 20.494], [2.819, 9.648, 22.505], [7.245, 3.32, 18.13], [9.819, 6.843, 22.452], [2.679, 5.689, 18.136], [9.883, 8.292, 18.795], [1.066, 1.55, 20.502], [2.022, 9.601, 14.532], [4.754, 9.913, 17.762], [9.815, 2.962, 20.983], [4.389, 6.767, 18.413], [4.564, 1.551, 20.502], [6.32, 8.214, 20.975], [8.005, 0.26, 17.567], [4.569, 0.297, 22.085], [4.571, 9.33, 20.691], [10.47, 5.501, 18.381], [8.471, 4.991, 18.352], [1.067, 4.077, 20.692], [7.458, 3.199, 14.134], [9.684, 3.156, 18.857], [5.965, 0.168, 16.369], [10.03, 8.622, 14.082], [3.815, 6.055, 11.255], [1.577, 4.225, 16.258], [2.667, 5.906, 15.65], [7.019, 10.424, 11.698], [9.574, 6.742, 13.682], [4.654, 10.072, 15.127], [6.939, 8.766, 16.325], [2.294, 0.134, 17.316]]}, "run_times": ["melt and quench of 2 cells with the learned potential PET-MAD, 64 runs (156 atoms): 1,876 to 5,556 s each on 4 vCPUs (AMD EPYC, Intel Xeon).", "r²SCAN relaxation, 128 runs (156 atoms): 100 to 693 s each on 16 vCPUs (AMD EPYC, Intel Xeon).", "HSE06 single point, 4 runs (156 atoms): 367 to 879 s each on 16 vCPUs (AMD EPYC, Intel Xeon)."]}